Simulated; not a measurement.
{"formula": "Sc2PdGe", "space_group": "P2_1/m", "property": "relaxed structure and formation energy", "method": {"name": "r²SCAN", "program": "dft", "known_error": "On alloys and other crystals with few anions or none in our tests, it missed measured formation enthalpies by 0.05 eV per atom and volumes by 1.5% on average. Its competing phases and elements may have used one too. Put on one zero, their energies agreed within 0.13 meV per atom in nine of ten, but about one magnetic run in fifty ended in another state."}, "notes": ["A learned potential took the relaxation's first steps, and DFT finished it. No distortion of lower symmetry was looked for, except any that an order of spins or orbitals brings, so the crystal may be unstable against one.", "The hull is built from a list of measured and predicted phases of these elements, in the same method. Most of those were relaxed by a learned potential and then loosely by DFT, which in a few left the potential's cell as it was.", "In our tests the cohesive energies of 22 transition metals missed by 0.4 eV per atom on average, and a compound carries its elements' errors in proportion.", "The states at the Fermi level are averaged over about 0.1 eV.", "A label such as Sc1 counts that element's sites, in the structure's order.", "The formation energy is relative to hcp Sc (ferromagnetic in r²SCAN, unlike the real metal; the moments lower that metal by about 40 meV per Sc atom), fcc Pd (ferromagnetic in r²SCAN, unlike the real metal; the moments lower that metal by about 10 meV per Pd atom) and diamond Ge.", "Our list of phases has no other structure of this formula, so none was compared."], "values": {"formation_energy_eV_per_atom": -0.918, "energy_above_hull_meV_per_atom": 14, "cohesive_energy_eV_per_atom": 4.93, "band_gap_eV": 0.0, "states_at_fermi_level_per_eV_per_atom": 0.17, "unenhanced_sommerfeld_coefficient_mJ_per_K2_per_mol_of_atoms": 0.4, "density_g_per_cm3": 5.83, "volume_Å3_per_atom": 19.14, "magnetic_order": "none", "dimensions_of_bonding": 3, "is_polar": false, "nearest_neighbours_Å": {"Pd–Ge": 2.69, "Sc–Pd": 2.77, "Sc–Ge": 2.78}, "neighbours": {"Sc1": "4 Pd (2 at 2.77, 1 at 2.89 and 1 at 2.93 Å), 3 Ge (2 at 2.85 and 1 at 2.93 Å) and 7 Sc at 3.39 to 3.64 Å", "Sc2": "4 Ge (1 at 2.78, 2 at 2.86 and 1 at 2.93 Å), 3 Pd (2 at 2.79 and 1 at 2.88 Å) and 5 Sc (1 at 3.39, 2 at 3.50 and 2 at 3.54 Å)", "Pd": "2 Ge at 2.69 Å and 7 Sc at 2.77 to 2.93 Å", "Ge": "2 Pd at 2.69 Å and 7 Sc at 2.78 to 2.93 Å"}, "lowest_mixture_of_other_formulas": [{"formula": "Sc5Ge3", "space_group": "P6_3/mcm", "share_of_atoms": 0.4, "formation_energy_eV_per_atom": -0.919, "structure_is_from": "the Materials Project"}, {"formula": "ScPd", "space_group": "Pm-3m", "share_of_atoms": 0.3, "formation_energy_eV_per_atom": -0.908, "structure_is_from": "the Materials Project"}, {"formula": "ScPdGe", "space_group": "P-62m", "share_of_atoms": 0.3, "formation_energy_eV_per_atom": -0.973, "structure_is_from": "the Materials Project"}], "energy_above_that_mixture_meV_per_atom": 14}, "structure": {"cell": {"a": 5.477, "b": 4.171, "c": 7.139, "beta": 110.16}, "sites": [["Sc", "2e", 0.2109, 0.25, 0.4381], ["Sc", "2e", 0.2222, 0.25, 0.916], ["Pd", "2e", 0.6489, 0.25, 0.2913], ["Ge", "2e", 0.6814, 0.25, 0.794]], "relaxed_in": "r²SCAN", "before_relaxation": {"source": "a calculated one from the Alexandria database", "space_group": "P2_1/m", "cell": {"a": 5.492, "b": 4.216, "c": 7.123, "beta": 110.31}, "sites": [["Sc", "2e", 0.2077, 0.25, 0.4354], ["Sc", "2e", 0.2218, 0.25, 0.9164], ["Pd", "2e", 0.6496, 0.25, 0.2927], ["Ge", "2e", 0.682, 0.25, 0.7939]]}}, "notes_on_the_results": {"notes": ["The relaxed crystal is itself among the listed phases, one from Alexandria.", "No lower state came from starting with parallel spins.", "It has no gap, as the valence and conduction bands overlap, by at least 0.37 eV."]}, "run_times": {"relaxation_and_ground_state": ["The learned potential PET-MAD, first guess at the structure, which DFT may not use (8 atoms): 16 s on 4 vCPUs (AMD EPYC).", "r²SCAN single point, 4 runs (8 atoms): from 11 s (210 k-points, light settings) to 19 s (210 k-points, spin-polarised, light settings) on 4 vCPUs (AMD EPYC), summing to 62 s.", "r²SCAN single point (8 atoms, 560 k-points): 10 s on 16 vCPUs (AMD EPYC).", "r²SCAN relaxation, 2 runs (8 atoms): 15 s (240 k-points, 6 steps) and 17 s (560 k-points, 3 steps) on 16 vCPUs (AMD EPYC).", "r²SCAN single point with band energies, 2 runs (8 atoms, 294 k-points): 15 s (bands at 370 k-points) and 41 s (bands at 1,386 k-points) on 16 vCPUs.", "r²SCAN single point with band energies, 2 runs (8 atoms, 294 k-points, bands at 30 k-points): 13 to 20 s each on 4 vCPUs (AMD EPYC).", "Together these used 34 vCPU-minutes."]}}